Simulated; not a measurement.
{"formula": "Th3Si2", "space_group": "P4/mbm", "property": "relaxed structure and ground state", "method": {"name": "BEEF-vdW", "program": "VASP 6.6.1", "in_general": "The crystal is relaxed with density functional theory in VASP, a plane-wave PAW code, using BEEF-vdW, a nonlocal van der Waals functional that was trained on molecules, solids and surfaces, with spin. DFT starts from a learned potential's guess (PET-MAD or PET-OMat) where that lies near the starting structure, and from the starting structure too where the guess goes far. A few collinear magnetic orders are tried wherever a moment survives, and the relaxation keeps the starting symmetry unless such an order lowers it. All this is at 0 K, for perfectly ordered crystals, without zero-point energy, spin–orbit coupling or a Hubbard U. VASP gives the energies, forces and stresses, and our own optimiser moves the atoms and the cell, with the stress corrected for the finite cutoff."}, "notes": ["Thorium has no stable isotope, so this crystal is radioactive."], "values": {"volume_Å3_per_atom": 25.69, "density_g_per_cm3": 9.73, "formation_energy_eV_per_atom": -0.657, "band_gap_eV": 0.0, "magnetic_order": "none"}, "structure": {"cell": {"a": 7.855, "c": 4.163}, "sites": [["Th", "2a", 0, 0, 0], ["Th", "4h", 0.1803, 0.6803, 0.5], ["Si", "4g", 0.3868, 0.8868, 0]], "relaxed_in": "BEEF-vdW", "starting_structure": "a calculated one from the Materials Project", "before_relaxation": {"space_group": "P4/mbm", "cell": {"a": 7.867, "c": 4.156}, "sites": [["Th", "2a", 0, 0, 0], ["Th", "4h", 0.1811, 0.6811, 0.5], ["Si", "4g", 0.3875, 0.8875, 0]]}}, "notes_on_the_results": {"notes": ["Relaxed Th₃Si₂: space group P4/mbm, 10 atoms in the primitive cell, 25.69 Å³ per atom, 9.73 g/cm³", "Neighbours: Th1 has 4 Si at 3.17 Å and 8 Th at 3.56 Å. Th2 has 6 Si (2 at 3.10 and 4 at 3.15 Å) and 11 Th (4 at 3.56 and 7 at 4.01 to 4.16 Å). Si has 1 Si at 2.51 Å and 8 Th (2 at 3.10, 4 at 3.15 and 2 at 3.17 Å).", "Formation energy: −0.657 eV per atom, from fcc Th (space group Fm-3m) and Si (space group Fd-3m).", "Magnetism: no moments. No lower state came from starting with parallel spins.", "Band gap (BEEF-vdW): none, so it is a metal. The density of states at the Fermi level, averaged over about 0.1 eV, is 0.94 per eV per atom."]}, "run_times": {"this_calculation": ["The learned potential PET-MAD, first guess at the structure, which DFT may not use (10 atoms): 13 s on 4 vCPUs (AMD EPYC).", "VASP, BEEF-vdW single point, 4 runs (10 atoms): from 84 s (24 k-points, spin-polarised, light settings) to 4.1 min (90 k-points, spin-polarised, light settings) on 16 vCPUs, summing to 10 min.", "The learned potential PET-OMat, finite-difference Hessian to precondition DFT's relaxation (10 atoms): 10 s on 4 vCPUs (Intel Xeon).", "VASP, BEEF-vdW relaxation (10 atoms, 72 k-points, 4 steps): 2.9 min on 16 vCPUs (Intel Xeon).", "VASP, BEEF-vdW single point with band energies (10 atoms, 180 k-points, bands at 72 k-points): 3.1 min on 16 vCPUs (Intel Xeon).", "Together these used 4.3 vCPU-hours."]}}